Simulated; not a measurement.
{"material": "amorphous B₆₁Al₃₉ oxide", "family": "silicate glasses and oxynitrides", "design": {"base": "B", "second": "Al", "second_percent": 39, "third": null, "third_percent": 0, "fourth": null, "fourth_percent": 0, "nitrogen": 0}, "nominal_atomic_percent": {"Al": 15.6, "B": 24.4, "O": 60.0}, "method": "One cell of this glass, which learned potentials quenched from the melt and DFT then relaxed. One cell's values scatter about the glass's. Springs kept the hot anions from pairing. So fast a quench leaves more disorder than a real glass has, and the composition may really crystallise or unmix. VASP then calculated the cells in r²SCAN+rVV10 at one k-point, without spin. A cell counts as relaxed if no force is over 0.15 eV/Å. A learned potential proposes how the ions follow a strain or a field, and directions in which it slides are pinned. That can leave one cell's modulus a fifth too high. The moduli are Voigt's averages, an upper bound. Neighbours are counted within 1.32 times the cation's usual distance to its three nearest anions, and their means are over the cations. The mean bond length averages each kind of bond's median. The formation energy is from the elements' crystals and molecules, whose runs had their own cutoff and k-meshes, with no correction. The electrons' responses are plain r²SCAN's. The spectrum is of independent electrons on a finer mesh, with the empty bands raised by HSE06's shift. Tauc's line is fitted where α is 30,000 to 200,000 per cm, and no gap is given where it ends well below the cells' lowest transitions. The index is at 633 nm, from ε∞ in a finite field, with that spectrum's dispersion.", "check_against_measurements": {"summary": "Against measurements on dense films and bulk glasses of oxides and oxynitrides, this method's mean error, and its root-mean-square error in a change, were: density 1% low and 5% (45 cases); Young's modulus 18% low and 21% (29 cases); index 1% high and 3% (34 cases); dielectric constant κ 3% low and 37% (76 cases); Tauc gap 13% low and 23% (31 cases, and 1 with no value). Over amorphous materials of all sorts, they were 1% high and 2% for 50 bond lengths, and 1% high and 13% for 53 coordination numbers. No formation energy or thermal conductivity was compared.", "properties": {"density": {"bar": "met", "least_change_taken_as_resolved": "12%"}, "Young's modulus": {"bar": "missed, with an error in a change of 21% (23% among films), against a bar of 11% and 64% for predicting no change", "least_change_taken_as_resolved": "26%"}, "refractive index": {"bar": "missed, with an error in a change of 4.1% among films, against a bar of 3.5% and 19% for predicting no change", "least_change_taken_as_resolved": "7%"}, "dielectric constant κ": {"bar": "missed, with an error in a change of 37% (45% among films), against a bar of 15% and 90% for predicting no change", "least_change_taken_as_resolved": "57%"}, "Tauc gap": {"bar": "missed, with an error in a change of 23%, against a bar of 9% and 39% for predicting no change", "least_change_taken_as_resolved": "26%"}, "mean bond length": {"bar": "missed, with an error in a change of 2.7% among films, against a bar of 2% and 22% for predicting no change", "least_change_taken_as_resolved": "4%"}, "mean coordination number": {"bar": "missed, with an error in a change of 13% (15% among films), against a bar of 10% and 69% for predicting no change", "least_change_taken_as_resolved": "17%"}}}, "atoms_in_the_cell": {"Al": 16, "B": 24, "O": 60}, "density_g_per_cm3": 2.358, "youngs_modulus_gpa": 71.055, "mean_coordination": 3.75, "mean_bond_length_angstrom": 1.598, "formation_energy_ev_per_atom": -2.783, "bulk_modulus_gpa": 54.027, "shear_modulus_gpa": 27.738, "failures": [], "structure_from_the_learned_potential": {"cubic_cell_side_angstrom": 10.514, "positions_angstrom": {"Al": [[3.331, 1.91, 7.823], [4.359, 0.421, 2.769], [5.644, 1.881, 5.996], [1.546, 8.496, 6.428], [9.405, 9.317, 0.867], [6.295, 4.678, 3.771], [2.734, 7.17, 4.087], [10.18, 1.112, 2.332], [4.248, 2.881, 0.46], [0.01, 6.779, 4.053], [5.567, 3.761, 8.846], [9.793, 6.113, 1.017], [1.348, 9.383, 3.071], [8.419, 5.714, 8.999], [7.371, 4.062, 0.844], [8.884, 2.421, 5.304]], "B": [[3.423, 7.957, 9.799], [1.866, 4.26, 0.004], [8.58, 1.545, 0.004], [1.884, 4.594, 4.711], [7.34, 9.033, 2.843], [0.167, 3.696, 1.556], [8.763, 3.55, 3.143], [6.81, 0.552, 4.27], [10.379, 0.415, 6.578], [4.215, 9.854, 6.782], [2.643, 9.987, 8.692], [7.547, 3.433, 7.543], [0.477, 6.15, 7.731], [3.667, 8.41, 1.627], [1.225, 2.512, 5.826], [5.668, 7.122, 3.491], [1.867, 0.832, 4.241], [4.48, 6.36, 7.961], [4.392, 7.635, 5.856], [1.56, 4.062, 7.884], [8.899, 0.083, 8.585], [4.176, 3.666, 5.347], [9.025, 8.077, 9.378], [8.441, 5.383, 4.99]], "O": [[0.955, 3.675, 5.034], [9.783, 7.668, 10.483], [6.37, 2.707, 7.475], [2.933, 4.023, 0.724], [5.718, 5.981, 2.767], [4.917, 6.657, 6.703], [0.31, 9.846, 1.751], [8.415, 2.813, 0.308], [2.605, 8.091, 2.537], [3.789, 7.576, 0.542], [4.661, 5.156, 8.477], [0.592, 7.465, 7.446], [9.417, 6.262, 5.245], [4.544, 7.215, 4.347], [3.778, 7.325, 8.675], [7.321, 1.39, 5.287], [9.021, 0.643, 0.94], [4.486, 9.425, 1.881], [0.987, 8.242, 4.457], [4.885, 8.98, 6.034], [7.58, 10.262, 3.51], [6.494, 8.187, 3.499], [1.55, 5.783, 4.071], [2.638, 9.109, 9.733], [7.129, 5.592, 5.011], [8.625, 3.262, 6.839], [0.595, 2.448, 1.593], [2.914, 7.584, 5.793], [1.713, 3.942, 9.213], [5.803, 3.781, 0.153], [2.368, 0.757, 8.757], [4.372, 1.76, 1.734], [3.02, 9.449, 7.417], [4.255, 2.556, 9.184], [8.132, 7.412, 8.686], [3.245, 4.489, 4.828], [10.434, 1.716, 5.995], [8.397, 1.176, 9.191], [5.383, 3.465, 4.702], [7.985, 8.767, 1.715], [7.382, 3.836, 2.626], [9.681, 4.278, 2.288], [2.222, 1.688, 5.198], [10.109, 6.989, 2.435], [9.231, 0.102, 7.279], [1.726, 2.849, 7.197], [2.788, 0.011, 3.598], [8.813, 4.068, 4.512], [4.59, 0.649, 6.967], [0.66, 4.729, 0.691], [8.303, 5.476, 0.267], [7.335, 4.448, 8.483], [10.062, 5.576, 8.527], [4.119, 2.91, 6.459], [1.427, 5.235, 7.221], [9.127, 9.493, 9.421], [9.098, 2.163, 3.404], [0.84, 10.084, 6.383], [0.612, 0.522, 3.797], [5.446, 0.719, 4.203]]}}, "structure_relaxed_by_dft": {"cubic_cell_side_angstrom": 10.516, "positions_angstrom": {"Al": [[3.33, 1.918, 7.831], [4.364, 0.413, 2.766], [5.645, 1.885, 6.005], [1.557, 8.503, 6.436], [9.405, 9.329, 0.857], [6.286, 4.668, 3.763], [2.733, 7.174, 4.084], [10.187, 1.112, 2.328], [4.247, 2.893, 0.466], [0.003, 6.79, 4.068], [5.561, 3.766, 8.853], [9.792, 6.117, 1.033], [1.348, 9.379, 3.069], [8.419, 5.718, 9.007], [7.369, 4.071, 0.846], [8.885, 2.422, 5.31]], "B": [[3.436, 7.949, 9.798], [1.868, 4.277, 0.011], [8.592, 1.562, 0.004], [1.878, 4.6, 4.716], [7.355, 9.025, 2.84], [0.169, 3.702, 1.564], [8.76, 3.544, 3.145], [6.822, 0.546, 4.273], [10.381, 0.41, 6.575], [4.219, 9.858, 6.777], [2.645, 9.992, 8.695], [7.547, 3.438, 7.551], [0.476, 6.155, 7.726], [3.677, 8.405, 1.627], [1.225, 2.51, 5.833], [5.678, 7.114, 3.481], [1.873, 0.831, 4.241], [4.473, 6.349, 7.949], [4.399, 7.635, 5.846], [1.562, 4.066, 7.889], [8.905, 0.09, 8.589], [4.172, 3.671, 5.354], [9.032, 8.078, 9.38], [8.433, 5.382, 4.999]], "O": [[0.956, 3.672, 5.036], [9.79, 7.664, 10.49], [6.368, 2.708, 7.482], [2.943, 4.044, 0.731], [5.723, 5.971, 2.755], [4.929, 6.656, 6.695], [0.306, 9.841, 1.754], [8.416, 2.829, 0.313], [2.609, 8.094, 2.538], [3.793, 7.565, 0.542], [4.628, 5.134, 8.456], [0.602, 7.473, 7.453], [9.416, 6.257, 5.258], [4.547, 7.213, 4.332], [3.785, 7.326, 8.666], [7.324, 1.392, 5.292], [9.035, 0.655, 0.938], [4.501, 9.418, 1.885], [0.993, 8.247, 4.456], [4.885, 8.988, 6.019], [7.6, 10.247, 3.53], [6.52, 8.17, 3.5], [1.54, 5.791, 4.081], [2.662, 9.118, 9.743], [7.118, 5.59, 5.001], [8.625, 3.27, 6.842], [0.597, 2.452, 1.593], [2.917, 7.589, 5.789], [1.708, 3.968, 9.22], [5.799, 3.79, 0.16], [2.358, 0.76, 8.748], [4.36, 1.75, 1.724], [3.024, 9.447, 7.418], [4.255, 2.554, 9.196], [8.132, 7.415, 8.688], [3.242, 4.497, 4.835], [10.434, 1.716, 5.996], [8.41, 1.189, 9.19], [5.38, 3.458, 4.702], [7.975, 8.786, 1.69], [7.377, 3.827, 2.625], [9.679, 4.282, 2.296], [2.225, 1.68, 5.208], [10.076, 6.99, 2.457], [9.231, 0.097, 7.278], [1.723, 2.847, 7.205], [2.794, 0.009, 3.594], [8.803, 4.064, 4.518], [4.596, 0.651, 6.977], [0.662, 4.746, 0.704], [8.303, 5.485, 0.275], [7.326, 4.458, 8.491], [10.052, 5.572, 8.51], [4.117, 2.91, 6.466], [1.429, 5.238, 7.215], [9.136, 9.498, 9.421], [9.104, 2.156, 3.407], [0.842, 10.082, 6.377], [0.617, 0.523, 3.792], [5.456, 0.712, 4.19]]}}, "run_times": ["melt and quench on the learned potential PET-MAD-S 1.6 (with VASP's single points, to correct its pressure), 6 runs (100 atoms): 3,479 to 6,987 s each on 4 vCPUs (AMD EPYC, Intel Xeon).", "r²SCAN+rVV10 relaxation in VASP, 6 runs (100 atoms): 214 to 363 s each on 16 vCPUs (AMD EPYC).", "r²SCAN response to a field in VASP, 4 runs (100 atoms): 821 to 1,258 s each on 16 vCPUs (AMD EPYC, Intel Xeon).", "r²SCAN+rVV10 force constants in VASP, 4 runs (100 atoms): 453 to 634 s each on 16 vCPUs (AMD EPYC, Intel Xeon).", "r²SCAN+rVV10 elastic constants in VASP, 6 runs (100 atoms): 553 to 1,588 s each on 16 vCPUs (AMD EPYC, Intel Xeon).", "HSE06 levels in VASP, 4 runs (100 atoms): 97 to 132 s each on 16 vCPUs (AMD EPYC, Intel Xeon).", "r²SCAN optical spectrum in VASP, 4 runs (100 atoms): 289 to 516 s each on 16 vCPUs (AMD EPYC, Intel Xeon)."]}